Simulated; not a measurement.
{"formula": "NaCoF4", "space_group": "P2_1/c", "property": "magnetic ordering temperature, exchange couplings and magnons", "method": {"name": "r²SCAN+U (U = 2.3 eV on Co) fit to collinear orders' energies, with a classical Monte Carlo", "program": "The DFT code and UppASD 6.0.2", "known_error": "On oxides and fluorides with a U it was mostly too low, and came within a quarter of the measured ordering temperature for 7 of 9 in our first test but only 1 of 11 in a second, where it gave 0.1 to 2 times the measured one, and it was far too high for a ferromagnetic iodide."}, "notes": ["These values belong to the calculated collinear order, which may well not be the real one, and another order would have others.", "The couplings are from the energies of collinear orders, with the relaxed crystal held. 18 runs were made, in cells of up to 24 atoms. The k-meshes have 32 to 64 points.", "The model leaves out anisotropy, which can hold a collinear order against a small gain.", "The Curie–Weiss temperature is much rougher than an ordering temperature, and can have the wrong sign where couplings compete.", "A coupling's neighbours are the number of such pairs that an atom of its first site has, on average.", "With the same couplings, quantum spins S would have mean-field and Curie–Weiss temperatures (S + 1)/S times as large as these classical ones.", "With a U the couplings and magnons may still be too strong. Classical spins order too low, which can hide that in the temperature.", "The remaining notes are on the crystal's structure and ground state.", "In our tests on five chlorides and bromides, the gap in r²SCAN with a U was up to 1.5 eV too narrow. We have tested no fluoride, whose gap may be several eV too narrow.", "r²SCAN+U can choose the wrong magnetic order, or give one to a crystal that really has none."], "caution": "Some of these results are doubtful; see the notes after them.", "values": {"neel_temperature_K": 123, "mean_field_temperature_K": 263, "curie_weiss_temperature_K": -270, "model_keeps_the_order": false, "magnon_bandwidth_meV": null, "mean_spins_with_what_they_induce_μB": {"Co": 4.0}, "chief_couplings": [{"pair": "Co–Co", "distance_Å": 3.73, "neighbours": 4, "spins": "opposed", "J_meV": -17.2}, {"pair": "Co–Co", "distance_Å": 4.95, "neighbours": 2, "spins": "parallel", "J_meV": -0.01}, {"pair": "Co–Co", "distance_Å": 5.59, "neighbours": 2, "spins": "parallel", "J_meV": -0.13}, {"pair": "Co–Co", "distance_Å": 5.72, "neighbours": 2, "spins": "parallel", "J_meV": -0.12}, {"pair": "Co–Co", "distance_Å": 6.03, "neighbours": 4, "spins": "opposed", "J_meV": -0.03}, {"pair": "Co–Co", "distance_Å": 6.58, "neighbours": 2, "spins": "parallel", "J_meV": -0.01}, {"pair": "Co–Co", "distance_Å": 7.46, "neighbours": 2, "spins": "parallel", "J_meV": -0.22}]}, "structure": {"cell": {"a": 5.722, "b": 4.947, "c": 5.589, "beta": 108.87}, "sites": [["Na", "2a", 0, 0, 0], ["Co", "2d", 0.5, 0, 0.5], ["F", "4e", 0.193, 0.1493, 0.4007], ["F", "4e", 0.3832, 0.719, 0.6868]], "relaxed_in": "r²SCAN+U (U = 2.3 eV on Co)", "starting_structure": "a calculated one from the Open Quantum Materials Database"}, "ground_state": {"method": "r²SCAN+U", "program": "dft", "energy_above_hull_meV_per_atom": 0, "magnetic_order": "antiferromagnetic"}, "notes_on_the_results": {"notes": ["They are fitted to E = −Σ J e·e over pairs of unit vectors, so a positive J favours parallel spins. There are 7 couplings, out to 7.5 Å, which take in those of longer bonds. The fit has no separate term for one bond within that reach, at 7.46 Å, so its coupling is either missing or taken in by others. The fit misses the energies by 0.01 meV per spin, where those energies span 69 meV per spin.", "All of one atom's couplings add up to: Co +67.8 meV. In such a sum each counts as positive where it favours this order. In the model, parallel spins lie 69 meV per spin above this order, with the structure held.", "Cooled in UppASD, the model ends in another collinear order, 0.13 meV per spin below this order. That gain is 0.4% of the cooled state's energy. In that state the Co–Co pairs at 5.72 Å that are parallel in this order have a mean cosine of −1.00, and the Co–Co pairs at 6.03 Å that are opposed in this order have a mean cosine of +1.00.", "In a classical Monte Carlo (UppASD) the cooled state orders at 123 K, against 263 K in mean field. That state isn't the collinear order that was calculated, but is nearly level with it and has no net moment either, so its temperatures are taken for the crystal's. In one direction its order has next to no stiffness, since its layers or chains are hardly coupled or since couplings cancel, and a lone layer or chain of such spins never quite orders. So the Monte Carlo's figure is only an estimate: the temperature at which the order spreads across the finite sample that was simulated, or across one of its layers. Whether and where the real crystal orders would depend on its anisotropy and on quantum fluctuations, which are left out."]}, "run_times": {"this_property": ["r²SCAN+U single point, 15 runs (spin-polarised): from 31 s (24 atoms, 36 k-points) to 72 s (24 atoms, 32 k-points) on 4 vCPUs (Intel Xeon), summing to 13 min.", "r²SCAN+U single point, 3 runs (24 atoms, 32 k-points, spin-polarised): 13 to 16 s each on 16 vCPUs, summing to 43 s.", "UppASD, classical Heisenberg Monte Carlo temperature scan with the model's ground state (2 spins and 18 couplings per cell, supercells of some thousands of spins): 82 s on 16 vCPUs (AMD EPYC).", "Together these used 84 vCPU-minutes."]}}